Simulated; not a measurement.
{"material": "amorphous Mg₃₆Al₃₃Si₃₁ oxide", "family": "silicate glasses and oxynitrides", "design": {"base": "Si", "second": "Al", "second_percent": 33, "third": "Mg", "third_percent": 36, "fourth": null, "fourth_percent": 0, "nitrogen": 0}, "nominal_atomic_percent": {"Al": 13.33, "Mg": 14.55, "O": 59.6, "Si": 12.53}, "method": "One cell of this glass, which learned potentials quenched from the melt and DFT then relaxed. One cell's values scatter about the glass's. Springs kept the hot anions from pairing. So fast a quench leaves more disorder than a real glass has, and the composition may really crystallise or unmix. VASP then calculated the cells in r²SCAN+rVV10 at one k-point, without spin. A cell counts as relaxed if no force is over 0.15 eV/Å. A learned potential proposes how the ions follow a strain or a field, and directions in which it slides are pinned. That can leave one cell's modulus a fifth too high. The moduli are Voigt's averages, an upper bound. Neighbours are counted within 1.32 times the cation's usual distance to its three nearest anions, and their means are over the cations. The mean bond length averages each kind of bond's median. The formation energy is from the elements' crystals and molecules, whose runs had their own cutoff and k-meshes, with no correction. The electrons' responses are plain r²SCAN's. The spectrum is of independent electrons on a finer mesh, with the empty bands raised by HSE06's shift. Tauc's line is fitted where α is 30,000 to 200,000 per cm, and no gap is given where it ends well below the cells' lowest transitions. The index is at 633 nm, from ε∞ in a finite field, with that spectrum's dispersion.", "check_against_measurements": {"summary": "Against measurements on dense films and bulk glasses of oxides and oxynitrides, this method's mean error, and its root-mean-square error in a change, were: density 1% low and 5% (45 cases); Young's modulus 18% low and 21% (29 cases); index 1% high and 3% (34 cases); dielectric constant κ 3% low and 37% (76 cases); Tauc gap 13% low and 23% (31 cases, and 1 with no value). Over amorphous materials of all sorts, they were 1% high and 2% for 50 bond lengths, and 1% high and 13% for 53 coordination numbers. No formation energy or thermal conductivity was compared.", "properties": {"density": {"bar": "met", "least_change_taken_as_resolved": "12%"}, "Young's modulus": {"bar": "missed, with an error in a change of 21% (23% among films), against a bar of 11% and 64% for predicting no change", "least_change_taken_as_resolved": "26%"}, "refractive index": {"bar": "missed, with an error in a change of 4.1% among films, against a bar of 3.5% and 19% for predicting no change", "least_change_taken_as_resolved": "7%"}, "dielectric constant κ": {"bar": "missed, with an error in a change of 37% (45% among films), against a bar of 15% and 90% for predicting no change", "least_change_taken_as_resolved": "57%"}, "Tauc gap": {"bar": "missed, with an error in a change of 23%, against a bar of 9% and 39% for predicting no change", "least_change_taken_as_resolved": "26%"}, "mean bond length": {"bar": "missed, with an error in a change of 2.7% among films, against a bar of 2% and 22% for predicting no change", "least_change_taken_as_resolved": "4%"}, "mean coordination number": {"bar": "missed, with an error in a change of 13% (15% among films), against a bar of 10% and 69% for predicting no change", "least_change_taken_as_resolved": "17%"}}}, "atoms_in_the_cell": {"Al": 14, "Mg": 15, "O": 62, "Si": 13}, "density_g_per_cm3": 2.916, "youngs_modulus_gpa": 114.402, "mean_coordination": 4.548, "mean_bond_length_angstrom": 1.871, "formation_energy_ev_per_atom": -3.052, "static_dielectric_constant": 7.925, "refractive_index": 1.627, "tauc_gap_ev": 5.694, "bulk_modulus_gpa": 92.522, "shear_modulus_gpa": 44.208, "electronic_dielectric_constant": 2.609, "hse06_gap_between_levels_at_gamma_ev": 5.035, "failures": [], "structure_from_the_learned_potential": {"cubic_cell_side_angstrom": 10.634, "positions_angstrom": {"Al": [[5.115, 8.105, 2.067], [8.62, 9.678, 4.572], [0.431, 6.11, 7.806], [8.837, 6.943, 2.663], [1.787, 6.22, 10.042], [9.495, 1.946, 4.465], [6.072, 5.145, 3.501], [4.41, 2.547, 2.166], [0.004, 2.818, 7.247], [4.832, 3.839, 6.254], [5.178, 6.521, 9.824], [5.674, 6.718, 6.437], [5.52, 9.29, 5.114], [10.085, 3.579, 1.571]], "Mg": [[1.047, 10.361, 4.223], [9.389, 0.854, 1.959], [9.056, 6.525, 5.181], [2.067, 3.137, 0.715], [1.956, 2.92, 5.183], [8.947, 5.972, 10.411], [4.668, 9.721, 8.92], [8.787, 3.277, 9.258], [10.411, 8.546, 10.254], [3.615, 6.549, 4.359], [7.552, 9.184, 7.684], [2.559, 10.565, 1.104], [6.991, 3.081, 1.034], [1.555, 10.612, 7.952], [7.33, 8.754, 0.237]], "O": [[10.244, 1.816, 8.85], [0.151, 2.144, 0.709], [5.836, 7.564, 0.474], [5.901, 6.018, 8.156], [8.873, 7.529, 1.004], [7.425, 0.859, 7.453], [1.949, 4.74, 4.317], [4.396, 7.797, 8.874], [3.041, 9.413, 7.709], [5.254, 1.279, 8.766], [8.777, 4.15, 0.61], [7.893, 1.938, 5.085], [6.292, 3.189, 6.821], [5.848, 3.612, 2.728], [5.296, 2.13, 0.674], [0.877, 4.622, 1.759], [4.635, 0.042, 5.644], [10.556, 9.236, 8.377], [2.889, 1.692, 1.77], [0.857, 9.691, 6.029], [3.838, 7.13, 6.339], [8.9, 9.378, 6.289], [6.212, 9.577, 1.88], [3.997, 10.613, 10.458], [10.372, 7.22, 6.591], [9.725, 0.232, 3.868], [1.812, 4.414, 9.572], [5.667, 4.966, 0.156], [2.058, 6.855, 8.27], [0.436, 4.526, 7.205], [3.221, 2.51, 9.71], [7.579, 5.952, 3.379], [0.143, 2.252, 5.564], [4.823, 6.143, 2.507], [7.549, 1.992, 9.933], [8.314, 5.07, 8.826], [5.005, 1.052, 3.277], [7.487, 1.219, 2.154], [6.126, 8.468, 6.513], [5.258, 5.332, 5.186], [6.779, 9.982, 9.362], [4.059, 2.72, 5.132], [8.845, 3.044, 7.257], [9.663, 2.711, 2.957], [1.4, 0.192, 10.0], [2.009, 6.868, 3.016], [9.615, 10.479, 0.227], [3.515, 4.06, 1.692], [4.908, 8.163, 3.933], [2.446, 1.022, 4.438], [1.332, 7.625, 0.552], [3.481, 8.665, 1.685], [6.918, 10.139, 4.255], [7.577, 6.286, 6.432], [8.941, 8.136, 3.925], [7.939, 7.592, 8.839], [1.807, 2.312, 7.545], [1.245, 9.479, 2.45], [3.663, 4.164, 7.517], [10.187, 5.952, 3.486], [0.008, 6.403, 9.517], [3.508, 6.136, 0.093]], "Si": [[1.076, 5.456, 3.185], [10.634, 0.954, 10.174], [3.262, 7.822, 7.71], [6.434, 0.245, 2.817], [7.589, 2.301, 6.601], [4.419, 5.241, 1.151], [1.988, 8.138, 1.945], [7.552, 6.205, 8.063], [2.595, 3.44, 8.478], [10.377, 8.868, 6.827], [4.016, 1.139, 4.686], [6.843, 0.943, 8.983], [4.393, 1.488, 10.157]]}}, "structure_relaxed_by_dft": {"cubic_cell_side_angstrom": 10.613, "positions_angstrom": {"Al": [[5.112, 8.09, 2.073], [8.608, 9.659, 4.566], [0.425, 6.083, 7.795], [8.819, 6.934, 2.656], [1.777, 6.2, 10.032], [9.473, 1.939, 4.447], [6.059, 5.137, 3.505], [4.4, 2.545, 2.173], [0.004, 2.793, 7.221], [4.813, 3.842, 6.245], [5.176, 6.509, 9.806], [5.662, 6.713, 6.424], [5.52, 9.283, 5.117], [10.062, 3.58, 1.562]], "Mg": [[1.045, 10.333, 4.207], [9.378, 0.853, 1.942], [9.029, 6.487, 5.154], [2.059, 3.133, 0.715], [1.95, 2.904, 5.174], [8.913, 5.97, 10.386], [4.663, 9.711, 8.881], [8.787, 3.276, 9.235], [10.375, 8.505, 10.227], [3.607, 6.548, 4.359], [7.546, 9.175, 7.678], [2.555, 10.538, 1.093], [6.962, 3.101, 1.016], [1.546, 10.597, 7.927], [7.306, 8.75, 0.247]], "O": [[10.225, 1.8, 8.814], [0.136, 2.144, 0.691], [5.83, 7.543, 0.487], [5.887, 6.005, 8.145], [8.856, 7.524, 0.998], [7.414, 0.861, 7.435], [1.938, 4.712, 4.307], [4.388, 7.787, 8.865], [3.033, 9.402, 7.69], [5.243, 1.286, 8.745], [8.75, 4.155, 0.612], [7.869, 1.941, 5.059], [6.273, 3.19, 6.808], [5.832, 3.609, 2.727], [5.281, 2.13, 0.679], [0.88, 4.619, 1.736], [4.653, 0.064, 5.658], [10.533, 9.215, 8.362], [2.885, 1.685, 1.762], [0.866, 9.635, 5.998], [3.827, 7.115, 6.33], [8.883, 9.363, 6.28], [6.205, 9.562, 1.882], [3.999, 10.582, 10.436], [10.339, 7.186, 6.579], [9.705, 0.23, 3.852], [1.794, 4.399, 9.565], [5.666, 4.951, 0.162], [2.044, 6.841, 8.262], [0.454, 4.496, 7.197], [3.209, 2.507, 9.69], [7.566, 5.944, 3.391], [0.146, 2.218, 5.549], [4.814, 6.133, 2.514], [7.543, 2.004, 9.916], [8.306, 5.056, 8.798], [5.001, 1.054, 3.276], [7.482, 1.228, 2.145], [6.11, 8.461, 6.521], [5.243, 5.327, 5.18], [6.77, 9.97, 9.35], [4.047, 2.727, 5.118], [8.831, 3.043, 7.231], [9.662, 2.717, 2.952], [1.407, 0.19, 9.977], [2.009, 6.848, 3.012], [9.593, 10.448, 0.22], [3.5, 4.053, 1.7], [4.91, 8.154, 3.936], [2.448, 1.002, 4.436], [1.326, 7.596, 0.555], [3.477, 8.646, 1.692], [6.912, 10.125, 4.253], [7.553, 6.28, 6.41], [8.928, 8.122, 3.916], [7.927, 7.58, 8.829], [1.809, 2.285, 7.526], [1.232, 9.465, 2.434], [3.642, 4.166, 7.501], [10.167, 5.936, 3.467], [10.609, 6.386, 9.502], [3.501, 6.114, 0.085]], "Si": [[1.077, 5.438, 3.172], [10.613, 0.942, 10.143], [3.249, 7.808, 7.702], [6.43, 0.255, 2.816], [7.569, 2.303, 6.58], [4.411, 5.229, 1.156], [1.982, 8.121, 1.943], [7.539, 6.193, 8.043], [2.573, 3.432, 8.459], [10.358, 8.834, 6.81], [4.016, 1.141, 4.69], [6.834, 0.952, 8.967], [4.379, 1.485, 10.14]]}}, "run_times": ["melt and quench on the learned potential PET-MAD-S 1.6 (with VASP's single points, to correct its pressure), 6 runs (99 to 104 atoms): 6,436 to 7,149 s each on 4 vCPUs (AMD EPYC).", "r²SCAN+rVV10 relaxation in VASP, 6 runs (99 to 104 atoms): 206 to 388 s each on 16 vCPUs (AMD EPYC, Intel Xeon).", "r²SCAN response to a field in VASP, 4 runs (104 atoms): 504 to 1,086 s each on 16 vCPUs (AMD EPYC, Intel Xeon).", "r²SCAN+rVV10 force constants in VASP, 4 runs (104 atoms): 463 to 647 s each on 16 vCPUs (AMD EPYC, Intel Xeon).", "r²SCAN+rVV10 elastic constants in VASP, 6 runs (99 to 104 atoms): 542 to 766 s each on 16 vCPUs (AMD EPYC, Intel Xeon).", "HSE06 levels in VASP, 4 runs (104 atoms): 109 to 184 s each on 16 vCPUs (AMD EPYC, Intel Xeon).", "r²SCAN optical spectrum in VASP, 4 runs (104 atoms): 435 to 548 s each on 16 vCPUs (AMD EPYC, Intel Xeon)."]}